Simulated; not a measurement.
{"formula": "EuPb2Bi", "space_group": "P4/mmm", "property": "Mössbauer parameters", "of": {"nucleus": "151Eu"}, "method": {"name": "r²SCAN+rVV10", "program": "dft", "known_error": "In our tests its isomer shifts missed 26 measured ones by 1.3 mm/s on average, of a range of 14."}, "notes": ["The parameters are for atoms at rest. Velocities are for the γ ray of 21.54 keV. The coupling is eQVzz, for the ground level's tabulated quadrupole moment Q of +903 mb (Stone, IAEA, INDC(NDS)-0833, 2021).", "The isomer shift is against EuF₃, from the density at the nucleus by a straight line that is fitted to the measured shifts of 26 sites. It spreads the shifts of Eu(II) about half as widely again as they are measured. For Eu(III) it has held only in oxides and a fluoride. Beside Cl and Br, r²SCAN left that ion partly divalent, and its shift 4 mm/s too low. We haven't compared this nucleus's calculated couplings with measured ones.", "Spin–orbit coupling is left out, which can move the gradients at and beside Eu, Pb and Bi. In our tests it moved some heavy elements' by next to nothing, and Bi's in Bi₂Se₃ by over half.", "The gradients are those of the magnetic state, whose order, uneven filling of the orbitals or slight distortion can give a site a gradient or an asymmetry that the structure's symmetry forbids.", "In a metal, Eu that is really trivalent or of intermediate valence can come out too nearly divalent, with a shift that is several mm/s too low.", "The remaining notes are on the crystal's structure and ground state.", "r²SCAN puts Eu's filled 4f levels too high, which narrows the gap of a compound of divalent Eu or closes it, and its volume can be 5% too small."], "caution": "The crystal's structure or ground state is in some doubt; see the notes after the results.", "structure": {"cell": {"a": 4.835, "c": 5.107}, "sites": [["Eu", "1a", 0, 0, 0], ["Pb", "2e", 0, 0.5, 0.5], ["Bi", "1c", 0.5, 0.5, 0]], "relaxed_in": "r²SCAN+rVV10", "starting_structure": "a calculated one from the Alexandria database"}, "values": {"sites": {"Eu": {"isomer_shift_mm_per_s": -10.2, "quadrupole_coupling_mm_per_s": 4.44, "Vzz_1e21_V_per_m2": 3.53, "asymmetry": 0, "Vzz_axis": "along c"}}}, "ground_state": {"method": "r²SCAN+rVV10", "program": "dft", "energy_above_hull_meV_per_atom": 12, "magnetic_order": "antiferromagnetic"}, "notes_on_the_results": {"notes": ["No hyperfine field is given, since in our tests at Eu and Gd its contact part was 3 to 8 times the whole measured field.", "The remaining notes are on the crystal's structure and ground state.", "r²SCAN+rVV10 can choose the wrong magnetic order in a metal."]}, "run_times": {"this_property": ["r²SCAN+rVV10 single point with electric field gradients, 2 runs (8 atoms, spin-polarised): 24 s (784 k-points) and 2.1 min (1,690 k-points) on 16 vCPUs (Intel Xeon)."]}}